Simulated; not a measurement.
{"formula": "Sr2CaYTe4", "space_group": "P2/m", "property": "Bader charges", "method": {"name": "r²SCAN+rVV10, with Bader's analysis of the density", "program": "our DFT code", "known_error": "In our tests on over 100 crystals, our DFT code's and VASP's mean charges of an element differed by 0.01 e in the median, and by about 0.3 e at most, in perchlorates, where our DFT code's match a calculation with all the electrons."}, "notes": ["A Bader charge is not an oxidation state: in a salt it's usually smaller, and in an alloy it also counts how the atoms share the space.", "Our own script averages the atoms' charges, and gives any maximum of the density on a bond between two like atoms of a non-metal or metalloid to those atoms.", "Electrons between the atoms, as in an electride, count as an atom's unless the density has a maximum there.", "The values leave out spin–orbit coupling."], "structure": {"cell": {"a": 7.858, "b": 4.521, "c": 7.907, "beta": 109.23}, "sites": [["Sr", "1a", 0, 0, 0], ["Sr", "1e", 0.5, 0.5, 0], ["Ca", "1f", 0, 0.5, 0.5], ["Y", "1g", 0.5, 0, 0.5], ["Te", "2m", 0.2484, 0, 0.7341], ["Te", "2n", 0.2589, 0.5, 0.2674]], "relaxed_in": "r²SCAN+rVV10", "starting_structure": "a calculated one from the Alexandria database"}, "values": {"mean_charges_e": {"Sr": 1.43, "Ca": 1.45, "Y": 1.76, "Te": -1.52}, "mean_basin_volumes_Å3": {"Sr": 20.2, "Ca": 14.7, "Y": 17.6, "Te": 48.1}}, "ground_state": {"method": "r²SCAN+rVV10", "program": "our DFT code", "energy_above_hull_meV_per_atom": 28, "magnetic_order": "none"}, "run_times": {"this_property": ["Our DFT code, r²SCAN+rVV10 single point with Bader charges (8 atoms, 336 k-points): 18 s on 16 vCPUs (AMD EPYC)."]}}